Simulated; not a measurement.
{"formula": "Li4CrU3S8", "space_group": "C2/m", "property": "orbital make-up of the electronic states", "method": {"name": "r²SCAN, with Löwdin's projections of the states", "program": "our DFT code", "known_error": "In our tests on 61 crystals, our DFT code and VASP agreed within 0.05 eV on a centre and 1 point on a share nine times in ten, but another choice of orbitals often changes a share by 10 to 60% of itself, and typically moves a centre by 0.1 eV, or by 0.3 for an early metal's d and 0.7 for a metal's p."}, "notes": ["Our DFT code projects the states on free atoms' orbitals, made orthogonal by Löwdin's method, and our own script averages over energy, so counts and shares are approximate.", "A shell's centre is the mean energy of the middle 80% of its filled states, over all its element's atoms, and its marks are the means around their 10% and 90% points. Its count includes its share of the bonds, so a formally empty shell has one too.", "Energies are from the Fermi level, and states are counted down to −12 eV, or −17 for Cr 3d, U 6d and S 3p. A shell may have gaps between its marks, so its centre is a mean and needn't be a level. Weight in a distant band can pull a mark far out, and the centre too.", "In reality the 5f states of U are much changed by spin–orbit coupling and by correlation, which are left out, so their figures are only a rough guide.", "Densities of states are of both spins, and are converged to about 5%, except beside narrow peaks and in dips. Those at the Fermi level are averaged over about 0.1 eV, so beside a steep edge they take in its tail.", "The rest of the states lies in shells that aren't named, such as most elements' outer s, or in no orbital, as between the atoms. Most metals' empty p shells aren't projected on, so their neighbours' counts and shares take in part of that weight.", "The d shell of U is wide enough to take in part of the neighbours' states, so its weight in the filled states and at the Fermi level can be too high.", "The remaining notes are on the crystal's structure and ground state.", "A partly filled 5f shell has several states in r²SCAN, and a calculation can end in one that is up to 0.1 eV per atom above the lowest, with another gap and another ranking of the magnetic orders. An order of the 5f electrons can distort a crystal far more here than it really does: in our tests it strained a cubic one by 3.5%.", "The ground state's moments on uranium are the spins alone, without the orbital moments that spin–orbit coupling brings. The real moments on uranium, and their order, may be quite different, or they may vanish.", "r²SCAN puts the filled 5f levels of uranium too high and the empty ones too low, which can close a gap, and then makes its magnetic order unreliable.", "Without a U, r²SCAN can turn an insulating sulfide or selenide with moments into a metal, as r²SCAN did GaV₄S₈ in our tests, though most such metals had no gap in HSE06 either.", "r²SCAN can give a metal moments that are too large, or that the real one lacks, and can choose the wrong order."], "caution": "The crystal's structure or ground state is in some doubt; see the notes after the results.", "structure": {"cell": {"a": 13.277, "b": 7.714, "c": 7.605, "beta": 123.52}, "sites": [["Li", "2a", 0, 0, 0], ["Li", "2b", 0, 0.5, 0], ["Li", "4f", 0.25, 0.25, 0.5], ["Cr", "2c", 0, 0, 0.5], ["U", "2d", 0, 0.5, 0.5], ["U", "4e", 0.25, 0.25, 0], ["S", "4i", 0.2498, 0, 0.2581], ["S", "4i", 0.266, 0, 0.7626], ["S", "8j", 0, 0.2298, 0.2625]], "relaxed_in": "r²SCAN", "starting_structure": "a calculated one from the Alexandria database"}, "values": {"filled_shells": {"Cr 3d": {"electrons_per_atom": 4.7, "centre_eV": -2.27, "lower_mark_eV": -4.5, "upper_mark_eV": -0.8}, "U 6d": {"electrons_per_atom": 2.3, "centre_eV": null, "lower_mark_eV": null, "upper_mark_eV": -2.1}, "U 5f": {"electrons_per_atom": 3.0, "centre_eV": -0.96, "lower_mark_eV": -3.4, "upper_mark_eV": -0.3}, "S 3p": {"electrons_per_atom": 4.7, "centre_eV": -3.89, "lower_mark_eV": -5.2, "upper_mark_eV": -2.7}}, "states_at_the_fermi_level_per_eV_per_atom": 0.19, "mean_states_per_eV_per_atom_in_ranges_from_the_fermi_level": {"−1.5 to 0 eV": 0.38, "−0.3 to 0 eV": 0.23, "0 to 0.3 eV": 0.19, "0 to 1.5 eV": 0.73}, "shares_at_the_fermi_level_percent": {"U 5f": 66, "U 6d": 16, "S 3p": 13, "Cr 3d": 2, "the rest": 3}, "states_at_the_fermi_level_per_eV_per_atom_of_its_element": {"Cr 3d": 0.053, "U 6d": 0.16, "U 5f": 0.68, "S 3p": 0.048}}, "ground_state": {"method": "r²SCAN", "program": "our DFT code", "energy_above_hull_meV_per_atom": 50, "magnetic_order": "ferromagnetic", "kind_of_order_is_decided_in_this_method": false}, "notes_on_the_results": {"notes": ["Part of U 6d lies far down, among the s bands, which pull its lower mark down to −13.6 eV, and can pull its centre too, which comes out at −5.56 eV, so neither is given as a value.", "Within 1.5 eV of the Fermi level the density of states, per eV and atom and averaged over about 0.1 eV, is highest (1.55) at the upper end of that range. Unaveraged, it is under 0.002, as in a gap or a very light band, from about −1.48 to −1.18 eV.", "The remaining notes are on the crystal's structure and ground state.", "The crystal's relaxation began in space group R-3m with 16 atoms in the primitive cell, and didn't keep that symmetry.", "The magnetic order is undecided, since the lowest states are too close to rank with confidence."]}, "run_times": {"this_property": ["Our DFT code, r²SCAN single point with density of states (16 atoms, 6×6×6 k-mesh, 11×11×11 k-mesh for the density of states, spin-polarised): 14 min on 16 vCPUs (Intel Xeon)."]}}